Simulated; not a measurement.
{"formula": "MgCo4In", "space_group": "F-43m", "property": "magnetocrystalline anisotropy and orbital moments", "method": {"name": "r²SCAN with spin–orbit coupling, by second variation with a local stand-in for r²SCAN's exchange–correlation kernel in the spins' response", "program": "dft", "known_error": "We haven't tested its orbital moments against measurements."}, "notes": ["Orbital moments are means over a site's atoms, within atomic spheres, in second variation, and positive where parallel to the atom's spin.", "The finest k-mesh has 512 points, with 57 empty bands and a smearing of 0.1 eV.", "The remaining notes are on the crystal's structure and ground state.", "r²SCAN puts the magnetic metals Cr, Fe and Co too low in energy beside many of their compounds, so one that has been made can seem unstable, most of all where that element is among its competing phases.", "r²SCAN can give a metal moments that are too large, or that the real one lacks, and can choose the wrong order."], "values": {"anisotropy_constant_MJ_per_m3": null, "spin_magnetisation_T": 1.01, "orbital_moments_μB": {"spins along a": {"Co": 0.084}}}, "structure": {"cell": {"a": 6.9}, "sites": [["Mg", "4a", 0, 0, 0], ["Co", "16e", 0.6256, 0.6256, 0.6256], ["In", "4c", 0.25, 0.25, 0.25]], "relaxed_in": "r²SCAN", "starting_structure": "a calculated one from the Alexandria database"}, "ground_state": {"method": "r²SCAN", "program": "dft", "energy_above_hull_meV_per_atom": 88, "magnetic_order": "ferromagnetic"}, "notes_on_the_results": {"notes": ["Spin–orbit coupling is added to the collinear state by second variation. In r²SCAN the spin moments within atomic spheres are Mg −0.09, Co 1.95, In −0.03 μB.", "The crystal and its order are cubic, so to second order in the coupling no direction is favoured. The fourth-order constant that is left isn't calculated. In a metal it is usually some hundredths of a MJ/m³, but can be much more where an atom has a large orbital moment."]}, "run_times": {"this_property": ["r²SCAN single point with force-theorem magnetic anisotropy (6 atoms, 8×8×8 k-mesh, spin-polarised): 57 s on 4 vCPUs (Intel Xeon)."]}}